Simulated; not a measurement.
{"formula": "Sc2Fe3Ru", "space_group": "R-3m", "property": "optical response and colour of a metal", "method": {"name": "r²SCAN", "program": "dft", "known_error": "In our tests on 21 metals, its reflectance near 633 nm missed the measured one by 4 percentage points in the median, but by 19 to 28 in copper, TiN and AuAl₂, and in an earlier test by 38 in VN."}, "notes": ["The spectrum is that of independent particles, without local fields or spin–orbit coupling. The free electrons' damping isn't calculated, but taken as 0.1 eV. The transitions between bands are smeared by 0.1 eV, and their lifetimes, which would smooth peaks and dips, are left out.", "A reflectance is a flat surface's at normal incidence, and the colour is that of its mirror reflection in daylight. They and ε are means over polarisations. The film is free-standing and has that mean ε, and the sunlight is AM1.5G. The sphere is far smaller than the wavelength, and a value for a range is a mean over photon energy. The dip is the lowest clear local minimum from 390 to 750 nm, and its place is only rough.", "These are the figures of the magnetic order that is given, and can change much with that order. The plasma energy and colour can be far off if the moments are false.", "The lowest plasmon is taken as the first energy at which ε₁ rises through zero with an ε₂ under 2, or under 5 if that zero is sharp. The strongest peak of energy loss can lie far higher. Over 8 eV ε₁ often grazes zero, so the plasmon can be many eV wide, and another zero could have counted. Its energy hasn't been tested against measurement.", "The remaining notes are on the crystal's structure and ground state.", "r²SCAN puts the magnetic metals Cr, Fe and Co too low in energy beside many of their compounds, so one that has been made can seem unstable, most of all where that element is among its competing phases.", "r²SCAN can give a metal moments that are too large, or that the real one lacks, and can choose the wrong order."], "caution": "The crystal's structure or ground state is in some doubt; see the notes after the results.", "values": {"unscreened_plasma_energy_of_free_electrons_eV": 3.36, "least_unscreened_plasma_energy_over_polarisations_eV": 3.06, "polarisation_of_plasmon_and_onset": "along c", "lowest_plasmon_eV": 9.35, "interband_onset_eV": null, "reflectance_percent": {"450 nm": 55, "550 nm": 56, "633 nm": 63, "650 nm": 64}, "permittivity_at_633_nm": {"ε1": -6.8, "ε2": 25}, "dip_in_reflectance": {"wavelength_nm": 410, "reflectance_percent": 51}, "interband_ε2": {"0.5 eV": 57, "0.75 eV": 46, "1 eV": 38, "1.25 eV": 36, "1.5 eV": 36, "2 eV": 23, "3 eV": 15, "5 eV": 8.2}, "plasmonic_quality_−ε1/ε2_at_633_nm": 0.27, "colour_CIELAB": {"L*": 80, "a*": 4, "b*": 2, "C*": 4}, "sunlight_absorbed_by_an_opaque_piece_percent": 40, "daylight_through_a_10_nm_film_percent": 21, "width_of_hyperbolic_range_eV": 0.0, "absorption_of_a_small_sphere_in_water_um2_per_um3": {"400 to 700 nm": 14, "700 to 1350 nm": 3.7}, "mean_interband_ε2_from_800_to_2500_nm": 41}, "structure": {"cell": {"a": 5.009, "c": 12.543}, "sites": [["Sc", "6c", 0, 0, 0.3748], ["Fe", "9d", 0.5, 0, 0.5], ["Ru", "3a", 0, 0, 0]], "relaxed_in": "r²SCAN", "starting_structure": "a calculated one from the Alexandria database"}, "ground_state": {"method": "r²SCAN", "program": "dft", "energy_above_hull_meV_per_atom": 1, "magnetic_order": "ferrimagnetic"}, "notes_on_the_results": {"notes": ["The free electrons' plasma energy is 3.36 eV (3.1 across c and 3.9 along c). The plasmon is given for light polarised along c, where the crystal conducts best. That polarisation's ε₁ first rises through zero at 1.34 eV, but with an ε₂ of 33 that is too damped to count as a plasmon. The lowest zero that is sharp, or has little loss, is the plasmon at 9.35 eV.", "For light polarised along c, the ε₂ of the transitions between bands is already over 1 at 0.3 eV, the lowest energy that is looked at, so no onset is given. A clear window, in which it stays under 1 just above the plasmon, is looked for only where the plasmon lies under 5 eV.", "At 633 nm, depending on the polarisation, it reflects 62% across c and 64% along c, a contrast of 2 points.", "The absorption of a small sphere of it in water has no strong, clear peak between 0.5 and 5 eV, but rises to 65 μm² per μm³ by 5 eV. The sphere's plasmon needs ε₁ near −3.5 and a small ε₂.", "From 0.53 eV to 1.33 eV, ε₁ is negative for one polarisation and positive for another, and that is the widest of several such stretches. But to count as hyperbolic it has to be larger in size than ε₂ in both, and no such range is 0.05 eV wide. Within that stretch it comes nearest at 1.00 eV, where ε is 12 + 36i across c and −7.0 + 43i along c.", "The remaining notes are on the crystal's structure and ground state.", "Learned potentials relaxed some other structures of this formula and put them higher, and DFT didn't calculate them, so one may still be lower."]}, "run_times": {"this_property": ["r²SCAN single point with independent-particle optics (6 atoms, 1,024 k-points, 106 bands, k·p interpolation between the k-points, spin-polarised): 2.5 min on 4 vCPUs (AMD EPYC)."]}}